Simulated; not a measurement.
{"formula": "ScAg2", "space_group": "I4/mmm", "property": "relaxed structure and ground state", "method": {"name": "PBE", "program": "VASP 6.6.1", "in_general": "The crystal is relaxed with density functional theory in VASP, a plane-wave PAW code, using PBE, a GGA functional, with spin. DFT starts from a learned potential's guess (PET-MAD or PET-OMat) where that lies near the starting structure, and from the starting structure too where the guess goes far. A few collinear magnetic orders are tried wherever a moment survives, and the relaxation keeps the starting symmetry unless such an order lowers it. All this is at 0 K, for perfectly ordered crystals, without zero-point energy, spin–orbit coupling, a Hubbard U or long-range dispersion forces. VASP gives the energies, forces and stresses, and our own optimiser moves the atoms and the cell, with the stress corrected for the finite cutoff."}, "values": {"volume_Å3_per_atom": 19.02, "density_g_per_cm3": 7.59, "formation_energy_eV_per_atom": -0.314, "band_gap_eV": 0.0, "magnetic_order": "none"}, "structure": {"cell": {"a": 3.566, "c": 8.974}, "sites": [["Sc", "2a", 0, 0, 0], ["Ag", "4e", 0, 0, 0.3338]], "relaxed_in": "PBE", "starting_structure": "a calculated one from the Materials Project", "before_relaxation": {"space_group": "I4/mmm", "cell": {"a": 3.538, "c": 8.926}, "sites": [["Sc", "2a", 0, 0, 0], ["Ag", "4e", 0, 0, 0.3334]]}}, "notes_on_the_results": {"notes": ["Relaxed ScAg₂: space group I4/mmm, 3 atoms in the primitive cell, 19.02 Å³ per atom, 7.59 g/cm³", "Neighbours: Sc has 10 Ag (8 at 2.93 and 2 at 3.00 Å) and 4 Sc at 3.57 Å. Ag has 5 Sc (4 at 2.93 and 1 at 3.00 Å) and 5 Ag (4 at 2.94 and 1 at 2.98 Å).", "Formation energy: −0.314 eV per atom, from hcp Sc (space group P6_3/mmc) and fcc Ag (space group Fm-3m).", "Magnetism: no moments. No lower state came from starting with parallel spins.", "Band gap (PBE): none, so it is a metal. The density of states at the Fermi level, averaged over about 0.1 eV, is 0.42 per eV per atom."]}, "run_times": {"this_calculation": ["VASP, PBE single point, 3 runs (3 atoms, light settings): from 15 s (400 k-points) to 23 s (400 k-points, spin-polarised) on 16 vCPUs, summing to 54 s.", "The learned potential PET-OMat, finite-difference Hessian to precondition DFT's relaxation, 2 runs (3 atoms): 8 s each on 4 vCPUs.", "VASP, PBE relaxation, 2 runs (3 atoms, 2 steps): 23 s (400 k-points) and 64 s (1,944 k-points) on 16 vCPUs (AMD EPYC).", "VASP, PBE single point with band energies (3 atoms, 864 k-points, bands at 184 k-points): 27 s on 16 vCPUs (Intel Xeon).", "Together these used 46 vCPU-minutes."]}}